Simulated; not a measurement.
{"what": "Decomposition of Zn(N(CH3)2)(C2H5) in the gas", "formula": "ZnC4H11N", "about": "The first step by which one uncharged molecule falls into two, in the gas, which competes with atomic layer deposition. Routes of several steps, chains of radicals, reactions between molecules and those on surfaces weren't searched, and any of them can be far faster. The molecule is a precursor, a co-reactant or a possible by-product of a cycle that deposits a conductor, and may never have been made. Formulas show which atoms are joined, and no multiple bonds.", "method": {"program": "The DFT code, in Gaussian basis sets, with all electrons and scalar relativity (X2C), but for the values that are marked as in plane waves.", "search": "The learned potential OrbMol-v2 searched each species' shapes, conformers and spins. It also ranked the breaking of every bond outside a ring, and the usual eliminations, in which an atom or group moves through a ring of up to six to another that then leaves. It sought the saddles of up to six with low products. DFT followed the loss of each ligand from a metal, and what the potential found likeliest of the rest. Retro-ene steps, those that break two bonds of a ring, and most within one alkyl group weren't searched.", "structures": "The lowest few forms of each low spin, and the saddles, were relaxed in PBE0-D3(BJ), which also gave the harmonic vibrations. That used x2c-TZVPPall on C and H, and the energies' basis on other atoms.", "energies": "Single points on those structures, each with a search for lower electronic states, in x2c-TZVPPall (quadruple zeta from K on) with added diffuse functions, and with no counterpoise correction. Open shells are unrestricted, and so is a singlet where that lowers it. Each species has the spin that is lowest in ωB97M-V, which is the main method, and a saddle has the molecule's. ωB97M(2) is a double hybrid, which can fail badly for a partly filled d shell.", "CCSD(T)": "On restricted Hartree–Fock orbitals, in x2c-TZVPPall, plus MP2's change on going to x2c-QZVPPall with added diffuse functions. Hf to Hg instead have cc-pwCVTZ-PP and cc-pwCVQZ-PP, with core potentials. The valence is correlated, with any shells just under it. It isn't extrapolated to a complete basis.", "plane_waves": "Four functionals that are used on metals' surfaces are shown for comparison, and enter no rate. They are PAW single points on the same structures and spins, with 10 Å or more between periodic images, and cutoffs centred on 510 or 570 eV. RPBE has no dispersion, and optB88-vdW is close kin to rev-vdW-DF2, so their agreement shows little.", "thermal_terms": "An ideal gas of rigid rotors with unscaled harmonic vibrations, in one conformer. The entropy of modes under about 100 cm⁻¹ is damped by Grimme's formula. All the methods share these terms, and the spin–orbit shift.", "charges_and_bond_orders": "Intrinsic charges come from the DFT code's own form of intrinsic atomic orbitals, and bond orders are Wiberg–Mayer indices in similar orbitals.", "rates": "A channel with a saddle has transition-state theory's rate, with no tunnelling. One without is a rough ceiling, as no path was calculated: the equilibrium constant, times the rate at which its products would rejoin at every collision of hard spheres 5 Å across. That ceiling and kT/h cap every channel. A barrier to rejoining, a change of spin or the need to line up can make the real rate lower by powers of ten. Each is then slowed to 100 Pa of N2 by Lindemann and Hinshelwood's formula, with strong collisions and harmonic states. They're forward rates alone, and an error of 10 kJ/mol changes one 8-fold at 300 °C. The shared entropies' error can be tenfold too, and isn't in the spread."}, "check_against_measurements": "A check on 9 measured activation energies (of β-hydride elimination from alkyls of B, Al and Ga, and of the decay of SiH4, Si2H6 and GeH4) missed its marks, as only 5 gave a saddle in PBE0. With ωB97M-V added for such saddles, 9 of the same cases give one, and ωB97M-V is off by a mean of 10 kJ/mol (6.3%), and most on Si2H6, whose saddle lies under its products. Its changes between like molecules are 83% off, and too few are clear for a verdict. On 36 measured main-group bond enthalpies (nearly all to H, halogens or alkyls, and none of them to Ga or In), ωB97M-V is off by a mean of 10 kJ/mol (3.1%), and passes the marks that were set beforehand. Bonds like this one missed the check: ωB97M-V puts the first bonds of ZnEt2, CdMe2 and HgMe2 15 to 26% over their measured values, and CCSD(T) is high too. Those had too few cases like this molecule's fastest channel to check it. Against 5 measured rates of silanes' and aluminium alkyls' eliminations at high pressure, the rates were off by a mean factor of 18.1 in ωB97M-V, 19.8 in PBE0-D3(BJ) and 86.0 in r²SCAN-D4. As free-energy barriers, in ωB97M-V, 8 differences between them of over 0.2 eV (0.68 on average) were 29% off, and 100% had the right sign. So ωB97M-V missed our pass mark (tenfold, with differences under 50% off and 85% right in sign). No transition metal's rate was checked, nor the slowing at low pressure.", "searched": {"starts_of_the_molecule": 36, "channels_ranked_by_the_learned_potential": 13, "saddles_sought": 5, "saddles_that_it_found": 3}, "channels": [{"reaction": "Zn(N(CH3)2)(C2H5) → ZnH(C2H5) + CH3NCH2", "how": "H moves from C to Zn through a ring of 4 atoms, and the bond between that Zn and N breaks", "products_less_the_molecule": {"enthalpy_at_298_K_kJ_per_mol": {"ωB97M-V": 100.2, "PBE0-D3(BJ)": 113.2, "r²SCAN-D4": 109.0, "ωB97M(2)": 107.3, "CCSD(T)": 109.0}, "agreement": "They agree on its sign, and span 13 kJ/mol, or 13% of ωB97M-V's.", "the_same_in_plane_waves": {"rev-vdW-DF2": 97.3, "r²SCAN+rVV10": 111.3, "optB88-vdW": 95.5, "RPBE": 72.6}, "PBE0-D3(BJ)_entropy_at_298_K_and_1_bar_J_per_mol_K": 146}, "saddle": {"notes": "It's the lowest of 24 tries with the learned potential, refined in PBE0-D3(BJ). Only the potential's own saddle, which lies close by, was followed downhill to both sides.", "over_the_molecule": {"enthalpy_at_298_K_kJ_per_mol": {"ωB97M-V": 172.7, "PBE0-D3(BJ)": 168.6, "r²SCAN-D4": 156.2, "ωB97M(2)": 175.6, "CCSD(T)": 169.5}, "agreement": "They agree on its sign, and span 19 kJ/mol, or 11% of ωB97M-V's.", "the_same_in_plane_waves": {"rev-vdW-DF2": 157.9, "r²SCAN+rVV10": 155.3, "optB88-vdW": 158.7, "RPBE": 161.1}, "PBE0-D3(BJ)_entropy_at_298_K_and_1_bar_J_per_mol_K": -14}, "in_PBE0-D3(BJ)": {"imaginary_wavenumber_cm⁻¹": 647, "breaking": [{"bond": "C–H", "length_Å": 1.614, "PBE0_order": 0.44}, {"bond": "Zn–N", "length_Å": 2.086, "PBE0_order": 0.14}], "forming": [{"bond": "Zn–H", "length_Å": 1.68, "PBE0_order": 0.19}], "atoms_Å": "Zn 0.000 0.000 0.000; C 1.327 -0.925 1.066; H 1.387 -0.399 2.023; H 2.303 -0.802 0.591; C 1.007 -2.400 1.286; H 0.036 -2.536 1.766; H 0.978 -2.954 0.345; H 1.757 -2.885 1.920; C -1.852 0.668 -1.013; H -2.169 1.498 -0.385; H -1.991 0.848 -2.085; H -0.338 1.220 -1.105; N -1.949 -0.558 -0.490; C -1.822 -1.622 -1.467; H -1.985 -2.585 -0.983; H -0.826 -1.662 -1.948; H -2.553 -1.517 -2.278"}}, "forward_rate_at_300_°C": {"log10_per_s_in_100_Pa_of_N2": {"ωB97M-V": -3.3, "PBE0-D3(BJ)": -3.0, "r²SCAN-D4": -1.8, "ωB97M(2)": -3.6, "CCSD(T)": -3.0}, "in_ωB97M-V": {"at_high_pressure": {"log10_per_s": -3.3, "Arrhenius_energy_kJ_per_mol": 178, "log10_of_the_prefactor_per_s": 12.9}, "log10_of_the_share_of_10_Pa_of_this_reactant_that_this_step_alone_would_split_at_equilibrium": 0.0}}}, {"reaction": "Zn(N(CH3)2)(C2H5) → Zn(C2H5) + N(CH3)2", "how": "a ligand leaves the metal", "products_less_the_molecule": {"enthalpy_at_298_K_kJ_per_mol": {"ωB97M-V": 282.9, "PBE0-D3(BJ)": 267.3, "r²SCAN-D4": 261.9, "ωB97M(2)": 295.6, "CCSD(T)": 304.0}, "agreement": "They agree on its sign, and span 42 kJ/mol, or 15% of ωB97M-V's.", "the_same_in_plane_waves": {"rev-vdW-DF2": 264.5, "r²SCAN+rVV10": 264.2, "optB88-vdW": 260.3, "RPBE": 231.4}, "PBE0-D3(BJ)_entropy_at_298_K_and_1_bar_J_per_mol_K": 167}, "ceiling_on_the_forward_rate_at_300_°C": {"log10_per_s_in_100_Pa_of_N2": {"ωB97M-V": -7.0, "PBE0-D3(BJ)": -5.6, "r²SCAN-D4": -5.1, "ωB97M(2)": -8.2, "CCSD(T)": -8.9}, "in_ωB97M-V": {"at_high_pressure": {"log10_per_s": -7.0, "Arrhenius_energy_kJ_per_mol": 284, "log10_of_the_prefactor_per_s": 18.9}, "log10_of_the_share_of_10_Pa_of_this_reactant_that_this_step_alone_would_split_at_equilibrium": -6.4}}}, {"reaction": "Zn(N(CH3)2)(C2H5) → Zn(N(CH3)2) + C2H5", "how": "a ligand leaves the metal", "products_less_the_molecule": {"enthalpy_at_298_K_kJ_per_mol": {"ωB97M-V": 291.7, "PBE0-D3(BJ)": 275.5, "r²SCAN-D4": 262.6, "ωB97M(2)": 297.4, "CCSD(T)": 304.8}, "agreement": "They agree on its sign, and span 42 kJ/mol, or 14% of ωB97M-V's.", "the_same_in_plane_waves": {"rev-vdW-DF2": 267.5, "r²SCAN+rVV10": 264.4, "optB88-vdW": 262.9, "RPBE": 242.7}, "PBE0-D3(BJ)_entropy_at_298_K_and_1_bar_J_per_mol_K": 171}, "ceiling_on_the_forward_rate_at_300_°C": {"log10_per_s_in_100_Pa_of_N2": {"ωB97M-V": -7.5, "PBE0-D3(BJ)": -6.0, "r²SCAN-D4": -4.8, "ωB97M(2)": -8.0, "CCSD(T)": -8.7}, "in_ωB97M-V": {"at_high_pressure": {"log10_per_s": -7.5, "Arrhenius_energy_kJ_per_mol": 294, "log10_of_the_prefactor_per_s": 19.3}, "log10_of_the_share_of_10_Pa_of_this_reactant_that_this_step_alone_would_split_at_equilibrium": -6.7}}}, {"reaction": "Zn(N(CH3)2)(C2H5) → ZnH(N(CH3)2) + C2H4", "how": "H moves from C to Zn through a ring of 4 atoms, and the bond between that Zn and C breaks", "products_less_the_molecule": {"enthalpy_at_298_K_kJ_per_mol": {"ωB97M-V": 99.1, "PBE0-D3(BJ)": 114.9, "r²SCAN-D4": 106.7, "ωB97M(2)": 103.7, "CCSD(T)": 105.6}, "agreement": "They agree on its sign, and span 16 kJ/mol, or 16% of ωB97M-V's.", "the_same_in_plane_waves": {"rev-vdW-DF2": 96.4, "r²SCAN+rVV10": 109.0, "optB88-vdW": 94.2, "RPBE": 83.7}, "PBE0-D3(BJ)_entropy_at_298_K_and_1_bar_J_per_mol_K": 130}, "saddle": {"notes": "It's the lowest of 24 tries with the learned potential, refined in PBE0-D3(BJ). Only the potential's own saddle, which lies close by, was followed downhill to both sides.", "over_the_molecule": {"enthalpy_at_298_K_kJ_per_mol": {"ωB97M-V": 199.9, "PBE0-D3(BJ)": 197.5, "r²SCAN-D4": 184.6, "ωB97M(2)": 202.1, "CCSD(T)": 200.1}, "agreement": "They agree on its sign, and span 17 kJ/mol, or 9% of ωB97M-V's.", "the_same_in_plane_waves": {"rev-vdW-DF2": 187.5, "r²SCAN+rVV10": 183.8, "optB88-vdW": 190.5, "RPBE": 196.2}, "PBE0-D3(BJ)_entropy_at_298_K_and_1_bar_J_per_mol_K": -26}, "in_PBE0-D3(BJ)": {"imaginary_wavenumber_cm⁻¹": 794, "breaking": [{"bond": "C–H", "length_Å": 1.665, "PBE0_order": 0.44}, {"bond": "Zn–C", "length_Å": 2.07, "PBE0_order": 0.2}], "forming": [{"bond": "Zn–H", "length_Å": 1.654, "PBE0_order": 0.15}], "atoms_Å": "Zn 0.000 0.000 0.000; C 0.298 -1.772 1.027; H 0.591 -2.552 0.338; H -0.551 -1.976 1.666; C 1.279 -0.842 1.467; H 2.307 -0.952 1.142; H 1.274 0.685 0.803; H 1.185 -0.387 2.446; C -1.032 2.012 -1.761; H -1.958 2.576 -1.560; H -0.882 2.031 -2.852; H -0.207 2.562 -1.306; N -1.102 0.669 -1.256; C -2.179 -0.079 -1.843; H -2.213 -1.096 -1.449; H -2.078 -0.151 -2.938; H -3.158 0.387 -1.646"}}, "forward_rate_at_300_°C": {"log10_per_s_in_100_Pa_of_N2": {"ωB97M-V": -6.4, "PBE0-D3(BJ)": -6.2, "r²SCAN-D4": -5.0, "ωB97M(2)": -6.6, "CCSD(T)": -6.4}, "in_ωB97M-V": {"at_high_pressure": {"log10_per_s": -6.4, "Arrhenius_energy_kJ_per_mol": 206, "log10_of_the_prefactor_per_s": 12.4}, "log10_of_the_share_of_10_Pa_of_this_reactant_that_this_step_alone_would_split_at_equilibrium": 0.0}}}], "these_channels_together": {"conditions": "10 Pa of the vapour in 100 Pa of N2. In ωB97M-V at 300 °C the fastest is Zn(N(CH3)2)(C2H5) → ZnH(C2H5) + CH3NCH2, which has the rate of its saddle. It's for single molecules, with no oligomer counted.", "fastest_of_them_at_300_°C": "the same in every method", "log10_of_the_forward_rate_per_s": {"100 °C": {"ωB97M-V": -12.0, "PBE0-D3(BJ)": -11.4, "r²SCAN-D4": -9.7, "ωB97M(2)": -12.4, "CCSD(T)": -11.5}, "200 °C": {"ωB97M-V": -6.8, "PBE0-D3(BJ)": -6.3, "r²SCAN-D4": -4.9, "ωB97M(2)": -7.1, "CCSD(T)": -6.4}, "300 °C": {"ωB97M-V": -3.3, "PBE0-D3(BJ)": -3.0, "r²SCAN-D4": -1.8, "ωB97M(2)": -3.6, "CCSD(T)": -3.0}, "400 °C": {"ωB97M-V": -0.9, "PBE0-D3(BJ)": -0.6, "r²SCAN-D4": 0.4, "ωB97M(2)": -1.1, "CCSD(T)": -0.7}}, "spread_across_methods_in_powers_of_ten": {"100 °C": 2.7, "200 °C": 2.2, "300 °C": 1.8, "400 °C": 1.5}, "°C_at_which_the_forward_rate_reaches_0.01_per_s": {"ωB97M-V": 350, "PBE0-D3(BJ)": 335, "r²SCAN-D4": 295, "ωB97M(2)": 360, "CCSD(T)": 340}, "°C_at_which_Zn(N(CH3)2)(C2H5) → ZnH(C2H5) + CH3NCH2_alone_would_split_1%_of_10_Pa_of_its_reactant_at_equilibrium": {"ωB97M-V": 60, "PBE0-D3(BJ)": 100, "r²SCAN-D4": 90, "ωB97M(2)": 85, "CCSD(T)": 90}}, "species": [{"species": "Zn(N(CH3)2)(C2H5)", "spin_in_ωB97M-V": "singlet", "in_PBE0-D3(BJ)": {"ligands": [{"ligand": "C2H5", "count": 1, "distances_Å": {"Zn–C": [1.923]}, "summed_bond_order": 0.63, "intrinsic_charge_e": -0.52}, {"ligand": "N(CH3)2", "count": 1, "distances_Å": {"Zn–N": [1.807]}, "summed_bond_order": 0.46, "intrinsic_charge_e": -0.71}], "centre's_charge_e": {"intrinsic": 1.23, "Bader": 0.91}, "dipole_moment_D": 0.54, "highest_filled_level_eV": -5.54, "orbital_gap_eV": 5.17, "zero_point_energy_kJ_per_mol": 382.5, "entropy_at_298_K_J_per_mol_K": 412, "atoms_Å": "Zn 0.000 0.000 0.000; C 1.352 -0.425 1.300; H 0.913 -0.316 2.296; H 2.125 0.347 1.232; C 1.982 -1.809 1.151; H 1.243 -2.607 1.256; H 2.457 -1.940 0.177; H 2.750 -1.984 1.910; C -1.393 1.683 -1.858; H -2.376 2.143 -1.666; H -1.282 1.619 -2.953; H -0.634 2.382 -1.497; N -1.266 0.400 -1.226; C -2.257 -0.533 -1.685; H -2.149 -1.503 -1.194; H -2.189 -0.708 -2.771; H -3.281 -0.179 -1.485"}}, {"species": "Zn(C2H5)", "spin_in_ωB97M-V": "doublet", "in_PBE0-D3(BJ)": {"ligands": [{"ligand": "C2H5", "count": 1, "distances_Å": {"Zn–C": [2.042]}, "summed_bond_order": 0.61, "intrinsic_charge_e": -0.51}], "centre's_charge_e": {"intrinsic": 0.52, "Bader": 0.28}, "atoms_Å": "Zn 0.000 0.000 0.000; C -0.171 -2.029 -0.160; H -1.070 -2.187 -0.761; H -0.374 -2.373 0.857; C 1.054 -2.689 -0.763; H 1.260 -2.327 -1.773; H 0.928 -3.775 -0.834; H 1.951 -2.511 -0.166"}}, {"species": "N(CH3)2", "spin_in_ωB97M-V": "doublet", "in_PBE0-D3(BJ)": {"bond_lengths_Å": {"C–H": [1.09, 1.1], "C–N": [1.43]}, "atoms_Å": "C 0.000 0.000 0.000; H 0.303 0.885 -0.580; H 0.842 -0.690 0.051; H -0.813 -0.475 -0.570; N -0.434 0.366 1.310; C -1.540 1.269 1.267; H -2.394 0.826 0.733; H -1.858 1.538 2.274; H -1.280 2.189 0.720"}}, {"species": "Zn(N(CH3)2)", "spin_in_ωB97M-V": "doublet", "in_PBE0-D3(BJ)": {"ligands": [{"ligand": "N(CH3)2", "count": 1, "distances_Å": {"Zn–N": [1.901]}, "summed_bond_order": 0.55, "intrinsic_charge_e": -0.63}], "centre's_charge_e": {"intrinsic": 0.63, "Bader": 0.45}, "atoms_Å": "Zn 0.000 0.000 0.000; C -0.671 -2.153 -1.767; H -0.932 -2.644 -0.826; H 0.295 -2.562 -2.105; H -1.421 -2.456 -2.512; N -0.683 -0.719 -1.622; C -0.304 -0.061 -2.848; H -1.038 -0.291 -3.633; H -0.292 1.024 -2.722; H 0.681 -0.368 -3.236"}}, {"species": "C2H5", "spin_in_ωB97M-V": "doublet", "in_PBE0-D3(BJ)": {"bond_lengths_Å": {"C–H": [1.08, 1.09, 1.1], "C–C": [1.48]}, "atoms_Å": "C 0.000 0.000 0.000; H -0.534 0.409 0.847; H -0.582 -0.301 -0.861; C 1.445 -0.302 0.085; H 1.968 0.394 0.744; H 1.925 -0.270 -0.895; H 1.629 -1.309 0.488"}}, {"species": "ZnH(C2H5)", "spin_in_ωB97M-V": "singlet", "in_PBE0-D3(BJ)": {"ligands": [{"ligand": "C2H5", "count": 1, "distances_Å": {"Zn–C": [1.939]}, "summed_bond_order": 0.51, "intrinsic_charge_e": -0.57}, {"ligand": "H", "count": 1, "distances_Å": {"Zn–H": [1.529]}, "summed_bond_order": 0.54, "intrinsic_charge_e": -0.52}], "centre's_charge_e": {"intrinsic": 1.08, "Bader": 0.76}, "atoms_Å": "Zn 0.000 0.000 0.000; C 1.348 1.394 -0.020; H 0.836 2.359 0.055; H 1.821 1.392 -1.008; C 2.416 1.286 1.069; H 1.984 1.324 2.072; H 2.978 0.352 1.000; H 3.145 2.101 1.006; H -1.062 -1.100 0.017"}}, {"species": "CH3NCH2", "spin_in_ωB97M-V": "singlet", "in_PBE0-D3(BJ)": {"bond_lengths_Å": {"C–H": [1.09, 1.1], "C–N": [1.26, 1.44]}, "atoms_Å": "C 0.000 0.000 0.000; H 0.490 0.944 -0.275; H -1.029 0.052 0.350; N 0.572 -1.117 -0.072; C 1.933 -1.149 -0.540; H 2.561 -1.608 0.227; H 1.991 -1.792 -1.421; H 2.336 -0.158 -0.790"}}, {"species": "ZnH(N(CH3)2)", "spin_in_ωB97M-V": "singlet", "in_PBE0-D3(BJ)": {"ligands": [{"ligand": "N(CH3)2", "count": 1, "distances_Å": {"Zn–N": [1.802]}, "summed_bond_order": 0.44, "intrinsic_charge_e": -0.71}, {"ligand": "H", "count": 1, "distances_Å": {"Zn–H": [1.502]}, "summed_bond_order": 0.64, "intrinsic_charge_e": -0.46}], "centre's_charge_e": {"intrinsic": 1.17, "Bader": 0.87}, "atoms_Å": "Zn 0.000 0.000 0.000; C -2.052 -1.973 -0.320; H -2.339 -2.408 -1.290; H -1.253 -2.596 0.090; H -2.923 -2.079 0.346; N -1.638 -0.603 -0.447; C -2.676 0.233 -0.985; H -2.995 -0.100 -1.985; H -3.575 0.233 -0.348; H -2.346 1.270 -1.079; H 1.364 0.507 0.371"}}, {"species": "C2H4", "spin_in_ωB97M-V": "singlet", "in_PBE0-D3(BJ)": {"bond_lengths_Å": {"C–H": [1.08], "C–C": [1.32]}, "atoms_Å": "C 0.000 0.000 0.000; H 0.339 -0.491 0.905; H 0.673 0.726 -0.442; C -1.177 -0.274 -0.539; H -1.516 0.216 -1.444; H -1.849 -1.000 -0.097"}}], "relaxed_again_in_plane_waves": {"method": "From the same search, relaxed in rev-vdW-DF2 with the spin held, and with vibrations by finite differences. Its entropy is harmonic, at 1 bar, with softer modes raised to 50 cm⁻¹.", "species": [{"species": "Zn(N(CH3)2)(C2H5)", "in_rev-vdW-DF2": {"spin": "singlet", "entropy_at_298_K_J_per_mol_K": 412, "wavenumbers_cm⁻¹_(imaginary_as_negative)": "11 67 80 83 202 236 239 254 265 310 497 587 623 922 944 971 998 1056 1080 1115 1180 1181 1220 1252 1367 1397 1408 1417 1420 1421 1451 1453 1456 1470 2829 2836 2843 2857 2926 2932 2965 2981 2981 2982 3004"}}]}, "run_times": ["search over shapes, conformers and spins, with the learned potential OrbMol-v2, 9 runs (6 to 17 atoms): 13 to 81 s each on 4 vCPUs (AMD EPYC, Intel Xeon).", "rev-vdW-DF2 relaxations and vibrations in plane waves, in the DFT code (17 atoms): 1,786 s on 8 vCPUs (AMD EPYC).", "single points in four functionals in plane waves, in the DFT code, in which at least one calculation stopped for want of memory, 2 runs (17 atoms): 84 to 100 s each on 8 vCPUs (AMD EPYC).", "single points in four functionals in plane waves, in the DFT code, 2 runs (17 atoms): 77 to 119 s each on 16 vCPUs (AMD EPYC).", "PBE0-D3(BJ) relaxations and vibrations, in the DFT code (17 atoms): 89 s on 8 vCPUs (AMD EPYC).", "single points in four functionals, with PBE0's charges and bond orders, in the DFT code, 3 runs (17 atoms): 71 to 97 s each on 8 vCPUs (AMD EPYC).", "survey of the ways to fall apart, with the learned potential OrbMol-v2 (17 atoms): 60 s on 4 vCPUs (AMD EPYC).", "CCSD(T) in a triple-zeta basis, and MP2 in a quadruple-zeta one, in the DFT code, 4 runs (11 to 17 atoms): 46 to 270 s each on 16 vCPUs (AMD EPYC).", "PBE0-D3(BJ) relaxations and vibrations, in the DFT code, 8 runs (6 to 11 atoms): 13 to 128 s each on 4 vCPUs (AMD EPYC).", "single points in four functionals, with PBE0's charges and bond orders, in the DFT code, 8 runs (6 to 11 atoms): 10 to 91 s each on 4 vCPUs (AMD EPYC).", "CCSD(T) in a triple-zeta basis, and MP2 in a quadruple-zeta one, in the DFT code, 5 runs (8 to 10 atoms): 12 to 303 s each on 8 vCPUs (AMD EPYC).", "single points in four functionals in plane waves, in the DFT code, 10 runs (6 to 17 atoms): 59 to 189 s each on 8 vCPUs (AMD EPYC).", "CCSD(T) in a triple-zeta basis, and MP2 in a quadruple-zeta one, in the DFT code, 2 runs (6 to 7 atoms): 8 to 9 s each on 4 vCPUs (AMD EPYC).", "search for a saddle point, with the learned potential OrbMol-v2, 5 runs (17 atoms): 203 to 443 s each on 4 vCPUs (AMD EPYC, Intel Xeon).", "PBE0-D3(BJ) saddle search and vibrations, in the DFT code, 2 runs (17 atoms): 91 to 132 s each on 8 vCPUs (AMD EPYC)."]}